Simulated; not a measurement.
{"title": "On bare NiO(100), one Ni atom takes 2 Cl and then 1 CO", "sort": "ligand addition", "process": "A model of a step in thermal atomic layer etching. Materials and reagents are varied systematically, so this pair needn't be a known or workable etch.", "surface": "bare NiO(100). The reacting atom is one of the top Ni atoms, chosen for its low coordination. It starts with 5 O as neighbours.", "notation": "Each energy is that of its equation's right side less the left, so it's negative where energy is released. What isn't in square brackets is a gas.", "series": [{"series": "On oxides, a metal atom takes 2 Cl and then 1 CO", "what_changes": "the surface", "here": "bare NiO(100)"}, {"series": "On the (100) face of a rock-salt oxide, a metal atom takes 2 Cl and then 1 CO", "what_changes": "the compound", "here": "NiO"}, {"series": "On bare NiO(100), one Ni atom takes 2 Cl and then 1 of a neutral base", "what_changes": "the ligand", "here": "CO"}, {"series": "On bare NiO(100), one Ni atom takes 2 Cl and then one CO after another", "what_changes": "their number", "here": 1}], "method": {"slab": "The slab was cut from the crystal, at r²SCAN+rVV10's lattice, as a stoichiometric and nonpolar one whose ending the learned potential PET-MAD chose. Both its sides were relaxed in r²SCAN+rVV10 before its lowest atoms were held. Its ions start in high spin, in an antiferromagnetic order. The searches for lower electronic states keep that order, and no Hubbard U is used. For this record DFT relaxed all but the 64 held atoms of the slab's 160 (Ni₈₀O₈₀), in a periodic cell of 11.75 by 12.08 Å at 76° (1.38 nm²) that is 27.5 Å high.", "dft": "Plane-wave PAW DFT in our DFT code, with a cutoff of 570 eV (around which the plane waves fade out), the Γ point alone, Gaussian smearing of 0.02 eV and a dipole correction. Each gas is one molecule in a box, at the same cutoff. Structures were converged on r²SCAN+rVV10's own forces, to 0.03 eV/Å unless a doubt says otherwise, by our optimiser, in which a learned potential only chooses the next point. Each energy is then a single point with a search for lower electronic states, magnetic ones included. The values in HSE06-D3(BJ), rev-vdW-DF2, RPBE and ωB97M-V are such single points on r²SCAN+rVV10's structures, and not those methods' own minima or saddles. RPBE has no dispersion term, so can put a state that dispersion binds, as it does a large adsorbed molecule, far too high.", "search": "Each changed surface was searched with the potential PET-MAD-S 1.6, learned from r²SCAN without spin, with D3(BJ) added, in 480 to 960 relaxations from random starts, short hot dynamics, ligands placed anew, hops of anions and hops of protons. That potential was shown Mg in place of Ni, and Zn for the reacting atom, and in a second search Ni itself there, for low spin. The lowest forms were then annealed and ranked again by a second learned potential, for further starts. Only forms in which every ligand is whole and bonded to the reacting atom, and no other metal atom has moved by over 1.6 Å, were counted. Those counts include a deeper search, from new starts and with more moves of anions, for the surface with 2 Cl on its Ni atom and 2 H on its O atoms, the surface with 2 Cl and 1 CO on its Ni atom and 2 H on its O atoms and the surface without its Ni atom and with 2 H in its place. Some of its starts had the Cl and OH where other ligands' searches had put them. The vacancy was also searched without the limit on moves, which gained 0.1 eV at most. Molecules' shapes and spins were searched with the learned potential OrbMol-v2. DFT relaxed the lowest one or few of each, and its own lowest is given. A lower form may exist.", "crystal": "The bulk crystal is NiO in the space group Fm-3m, relaxed in r²SCAN+rVV10, with a 8×8×8 mesh of k-points. It starts as an antiferromagnet, and its largest moment in μB ends at 1.7 in HSE06-D3(BJ), 1.4 in RPBE, 1.3 in rev-vdW-DF2, 1.6 in r²SCAN+rVV10 and 1.7 in ωB97M-V."}, "known_errors": ["This sort of step hasn't been checked against measurements on surfaces.", "A search with twice the effort and another seed led DFT to a form of one of the changed surfaces over 0.1 eV lower in 11 of 46 repeated cases (by up to 1.33 eV). Those repeats were made without any deeper search. On halides, slabs with 1.5 to 2.1 times the atoms changed 12 cases' energies by 0.076 eV on average (2.1% of their mean size), and by at most 0.22. VASP, on the same structures and where it found the same total moments, changed 26 cases' energies by 0.035 eV on average (1.3% of their mean size), and by at most 0.18. A finer k-mesh changed 24 cases' energies by 0.007 eV on average (0.2% of their mean size), and by at most 0.08.", "With two or more ligands on the atom, one search alone can miss a far lower form. ", "Molecules and crystals passed our check of the changes between like cases, against measured or tabulated enthalpies, which include the vibrations that these energies lack. r²SCAN+rVV10's mean errors, with their shares of the enthalpies' mean size, were 0.17 eV (5%) for 19 sublimations of halides, 0.10 eV (9%) for 13 gaseous dimers and adducts, 0.31 eV (33%) for 9 gas reactions that each exchange two to four F for Cl (half of it from InF₃ alone) and 0.33 eV (35%) for 4 reactions that form gaseous acetylacetonates. In the first two groups its values mostly lie above the enthalpies. On r²SCAN+rVV10's structures the four shares were 4, 8, 50 and 52% in HSE06-D3(BJ); 11, 10, 39 and 46% in rev-vdW-DF2; 43, 42, 41 and 53% in RPBE; 4, 5, 35 and 24% in ωB97M-V.", "Energies are electronic ones, extrapolated to no smearing, with no zero-point, thermal or entropy terms and no spin–orbit coupling. They hold for this slab and coverage, and the slab's size wasn't varied for this case.", "These are differences between minima. No barrier was calculated, nor any decomposition of the ligands, and each gas is the one written molecule, though some would condense or form larger ones."], "values": [{"quantity": "energy to take up the last ligand", "definition": "[the surface with 2 Cl on its Ni atom and 2 H on its O atoms] + CO → [the surface with 2 Cl and 1 CO on its Ni atom and 2 H on its O atoms]", "eV": {"r²SCAN+rVV10": -0.83, "HSE06-D3(BJ)": 0.2, "rev-vdW-DF2": -1.47, "RPBE": -0.79}, "agreement": "The 3 methods with dispersion disagree on the sign, and span 1.67 eV, at least twice the size of r²SCAN+rVV10's value. RPBE, without dispersion, has the same sign as r²SCAN+rVV10."}, {"quantity": "energy for the atom to leave with its ligands", "definition": "[the surface with 2 Cl and 1 CO on its Ni atom and 2 H on its O atoms] → [the surface without its Ni atom and with 2 H in its place] + NiCl₂(CO)", "eV": {"r²SCAN+rVV10": 3.14, "HSE06-D3(BJ)": 2.48, "rev-vdW-DF2": 3.11, "RPBE": 1.49}, "agreement": "The 3 methods with dispersion agree on the sign, and span 0.66 eV, or 21% of r²SCAN+rVV10's value. RPBE, without dispersion, has the same sign as r²SCAN+rVV10."}, {"quantity": "energy of the whole removal from this site", "definition": "[the starting surface] + 2 HCl + CO → [the surface without its Ni atom and with 2 H in its place] + NiCl₂(CO)", "eV": {"r²SCAN+rVV10": -0.19, "HSE06-D3(BJ)": 0.15, "rev-vdW-DF2": -0.68, "RPBE": -0.73, "ωB97M-V": 0.44}, "agreement": "The 4 methods with dispersion disagree on the sign, and span 1.12 eV, at least twice the size of r²SCAN+rVV10's value. RPBE, without dispersion, has the same sign as r²SCAN+rVV10."}, {"quantity": "energy of the whole removal from the bulk crystal", "definition": "[one Ni atom's share of the bulk crystal] + 2 HCl + CO → NiCl₂(CO) + H₂O", "eV": {"r²SCAN+rVV10": 0.22, "HSE06-D3(BJ)": 0.35, "rev-vdW-DF2": -0.35, "RPBE": -1.03, "ωB97M-V": 0.69}, "agreement": "The 4 methods with dispersion disagree on the sign, and span 1.04 eV, at least twice the size of r²SCAN+rVV10's value. RPBE, without dispersion, has the opposite sign to r²SCAN+rVV10."}], "notes": ["In the search for the surface with 2 Cl and 1 CO on its Ni atom and 2 H on its O atoms, the learned potential met a form 0.36 eV below its own lowest, in which a ligand broke up or bonded to another atom than a metal's, and which DFT didn't calculate. That form was passed over, so the state may be metastable.", "With 2 Cl and 1 CO, the Ni atom has moved 3.2 Å from its site, and is already partly removed.", "For NiCl₂(CO), a form whose total moment is 2 μB smaller lies only 0.15 eV higher in r²SCAN+rVV10. The other methods didn't calculate it.", "HSE06-D3(BJ)'s values are less sure, since the program warned of the starting surface, the surface with 2 Cl on its Ni atom and 2 H on its O atoms, the surface with 2 Cl and 1 CO on its Ni atom and 2 H on its O atoms and the surface without its Ni atom and with 2 H in its place (dispersion reference change).", "D3's coefficients for Ni switch near these structures, by a step of about 0.07 eV for each such atom, so HSE06-D3(BJ)'s values, and any that build on them, are less sure."], "states": {"about": "All of these are r²SCAN+rVV10's, unless a key names another method. An atom's number is its place in the cell, and a bonded neighbour is any atom within about 1.3 times the sum of the covalent radii. Atoms' moments are Hirshfeld's. A slab's gap and edges are those of the whole thin slab at its k-points, surface states and underside included, so they aren't the material's own. Where a molecule has no bound empty level, its LUMO is a state of its box. The dipole is the whole cell's, and is positive where its positive end is on top. Numbers differ from state to state. Positions are those of the reacting atom, its ligands and their bonded neighbours, or of the atoms around a vacancy, with the vacuum along +z.", "each": [{"state": "the starting surface", "formula": "Ni₈₀O₈₀", "bonded_neighbours_Å": {"Ni76": "O123 2.05, O131 2.07, O142 2.07, O139 2.08, O138 2.08"}, "bonds_that_tie_it_to_the_surface_Å": {"Ni76": [2.05, 2.07, 2.07, 2.08, 2.08]}, "bader_charges_e": {"Ni76": 1.24}, "moments_muB": {"cell": 0.0, "Ni76": -1.6, "sizes on the other Ni": "1.55 to 1.60"}, "gap_eV": {"r²SCAN+rVV10": 1.92, "HSE06-D3(BJ)": 3.71}, "band_edges_from_the_vacuum_eV": {"r²SCAN+rVV10": {"highest_filled": -4.81, "lowest_empty": -2.89}, "HSE06-D3(BJ)": {"highest_filled": -5.58, "lowest_empty": -1.87}}, "dipole_e_Å": 0.0, "positions_Å": "Ni76 4.41 7.27 14.25; O123 4.41 7.30 12.20; O131 2.94 5.81 14.26; O138 2.94 8.74 14.26; O139 5.88 8.74 14.26; O142 5.88 5.81 14.26"}, {"state": "the surface with 2 Cl on its Ni atom and 2 H on its O atoms", "formula": "Ni₈₀H₂O₈₀Cl₂", "other_starts_relaxed_by_dft_lie_higher_by_eV": [0.22, 0.57], "bonded_neighbours_Å": {"Ni76": "O131 1.99, O138 1.99, Cl161 2.26, Cl163 2.27", "H162": "O142 0.98", "H164": "O139 0.98"}, "bonds_that_tie_it_to_the_surface_Å": {"Ni76": [1.99, 1.99]}, "ligands'_bonds_to_metal_atoms_Å": ["Cl: Cl161–Ni76 2.26", "Cl: Cl163–Ni66 2.34, Cl163–Ni76 2.27"], "rise_from_its_starting_place_Å": 1.17, "bader_charges_e": {"Ni76": 1.13, "Cl161": -0.67, "Cl163": -0.6, "sum over the ligands": -1.27}, "moments_muB": {"cell": 0.0, "Ni76": -1.6, "Cl163": -0.16, "sizes on the other Ni": "1.55 to 1.61"}, "gap_eV": {"r²SCAN+rVV10": 1.55, "HSE06-D3(BJ)": 3.58}, "dipole_e_Å": -0.59}, {"state": "the surface with 2 Cl and 1 CO on its Ni atom and 2 H on its O atoms", "formula": "Ni₈₀CH₂O₈₁Cl₂", "other_starts_relaxed_by_dft_lie_higher_by_eV": [0.1, 0.1, 0.27, 0.3, 0.35, 0.36, 0.46], "bonded_neighbours_Å": {"Ni76": "C164 1.91, O131 1.95, Cl166 2.19, Cl163 2.20", "H161": "O142 0.97", "H162": "O138 0.97"}, "bonds_that_tie_it_to_the_surface_Å": {"Ni76": [1.95]}, "ligands'_bonds_to_metal_atoms_Å": ["Cl: Cl163–Ni66 2.42, Cl163–Ni76 2.20", "CO: C164–Ni53 1.93, C164–Ni76 1.91", "Cl: Cl166–Ni54 2.40, Cl166–Ni76 2.19"], "rise_from_its_starting_place_Å": 2.02, "bader_charges_e": {"Ni76": 0.99, "Cl163": -0.6, "C164": 0.96, "Cl166": -0.59, "sum over the ligands": -1.36}, "moments_muB": {"cell": 0.0, "Ni76": -1.26, "sizes on the other Ni": "1.18 to 1.62"}, "gap_eV": {"r²SCAN+rVV10": 0.42, "HSE06-D3(BJ)": 1.7}, "band_edges_from_the_vacuum_eV": {"r²SCAN+rVV10": {"highest_filled": -5.17, "lowest_empty": -4.74}, "HSE06-D3(BJ)": {"highest_filled": -5.86, "lowest_empty": -4.16}}, "dipole_e_Å": -0.36, "positions_Å": "Ni53 1.40 4.29 14.32; Ni54 4.39 4.24 14.31; Ni66 1.36 7.27 14.31; Ni76 2.63 5.50 16.26; O131 2.81 5.71 14.33; O138 2.94 8.86 14.29; O142 5.99 5.81 14.29; H161 5.41 6.26 14.92; H162 3.37 8.27 14.93; Cl163 1.48 7.32 16.73; C164 1.28 4.15 16.24; O165 0.70 3.56 17.04; Cl166 4.43 4.35 16.71"}, {"state": "CO", "formula": "CO", "bader_charges_e": {"C1": 1.21}}, {"state": "the surface without its Ni atom and with 2 H in its place", "formula": "Ni₇₉H₂O₈₀", "other_starts_relaxed_by_dft_lie_higher_by_eV": [0.19], "bonded_neighbours_Å": {"H160": "O138 0.97", "H161": "O130 0.97", "O130": "H161 0.97, Ni52 2.09, Ni53 2.14, Ni66 2.16, Ni54 2.16", "O138": "H160 0.97, Ni73 2.09, Ni72 2.13, Ni71 2.15, Ni77 2.18", "O122": "Ni45 1.98, Ni52 2.02, Ni73 2.02, Ni70 2.05, Ni76 2.05", "O141": "Ni59 1.97, Ni77 2.04, Ni70 2.04, Ni54 2.04", "O137": "Ni78 1.96, Ni71 2.04, Ni76 2.04, Ni66 2.04"}, "moments_muB": {"cell": 2.0, "sizes on the other Ni": "1.54 to 1.61"}, "gap_eV": {"r²SCAN+rVV10": 1.74, "HSE06-D3(BJ)": 3.6}, "dipole_e_Å": 0.1, "positions_Å": "O122 4.41 7.29 12.10; O130 2.94 5.82 14.30; O137 2.82 8.86 14.29; O138 5.87 8.75 14.29; O141 5.99 5.70 14.28; H160 5.27 8.11 14.70; H161 3.56 6.43 14.72"}, {"state": "NiCl₂(CO)", "formula": "NiCOCl₂", "other_starts_relaxed_by_dft_lie_higher_by_eV": [0.15], "bonded_neighbours_Å": {"Ni1": "C4 1.85, Cl3 2.09, Cl2 2.09"}, "bader_charges_e": {"Ni1": 1.02, "Cl2": -0.51, "Cl3": -0.51, "C4": 1.14}, "moments_muB": {"molecule": 2.0, "Ni1": 1.46, "Cl2": 0.25, "Cl3": 0.25}, "homo_lumo_gap_eV": {"r²SCAN+rVV10": 1.3, "HSE06-D3(BJ)": 3.14}, "positions_Å": "Ni1 7.46 7.37 8.20; Cl2 7.67 7.17 6.12; Cl3 6.33 6.82 9.87; C4 8.82 8.48 8.78; O5 9.64 9.16 9.14"}, {"state": "HCl", "formula": "HCl", "bonded_neighbours_Å": {"H1": "Cl2 1.28"}, "bader_charges_e": {"H1": 0.29, "Cl2": -0.29}}, {"state": "H₂O", "formula": "H₂O", "bonded_neighbours_Å": {"H1": "O2 0.96"}, "bader_charges_e": {"H1": 0.57, "O2": -1.14}}]}, "run_times": ["r²SCAN+rVV10 relaxation in our DFT code, with the learned potential PET-MAD choosing the steps, 16 runs (160 to 166 atoms): 328 to 2,979 s each on 16 vCPUs (AMD EPYC, Intel Xeon).", "r²SCAN+rVV10 single point in our DFT code, with a search for lower electronic states, 16 runs (160 to 166 atoms): 174 to 782 s each on 16 vCPUs (AMD EPYC, AMD EPYC 9755, Intel Xeon, Intel Xeon 6975P-C).", "search for low forms with the learned potential PET-MAD and D3(BJ), 24 runs (161 to 188 atoms): 1,103 to 4,625 s each on 16 vCPUs (AMD EPYC, Intel Xeon).", "search for low forms with the learned potential PET-MAD and D3(BJ) (160 atoms): 2,071 s on 32 vCPUs (AMD EPYC).", "rev-vdW-DF2 single point in our DFT code, with a search for lower electronic states, 5 runs (160 to 166 atoms): 80 to 244 s each on 16 vCPUs (AMD EPYC, Intel Xeon).", "RPBE single point in our DFT code, with a search for lower electronic states, 5 runs (160 to 166 atoms): 66 to 195 s each on 16 vCPUs (AMD EPYC, AMD EPYC 9755).", "HSE06-D3(BJ) single point in our DFT code, with a search for lower electronic states, 2 runs (160 to 161 atoms): 31 to 34 s each on one H200.", "ωB97M-V single point in our DFT code, with a search for lower electronic states, 2 runs (160 to 161 atoms): 80 to 82 s each on one H200.", "anneals by molecular dynamics, and relaxations with a learned potential, and not DFT, 4 runs (161 to 166 atoms): 121 to 139 s each on one shared H100.", "HSE06-D3(BJ) single point in our DFT code, with a search for lower electronic states, 3 runs (161 to 166 atoms): 36 to 40 s each on one H100.", "ωB97M-V single point in our DFT code, with a search for lower electronic states, 2 runs (161 to 164 atoms): 92 to 116 s each on one H100.", "search for a molecule's low forms with the learned potential OrbMol-v2, 4 runs (2 to 5 atoms): 7 to 17 s each on 8 vCPUs (AMD EPYC, Intel Xeon).", "r²SCAN+rVV10 relaxation of a molecule in our DFT code, with the learned potential OrbMol-v2 choosing the steps, 5 runs (2 to 5 atoms): 11 to 93 s each on 16 vCPUs (AMD EPYC).", "r²SCAN+rVV10 single point of a molecule in our DFT code, with a search for lower electronic states, 4 runs (2 to 5 atoms): 32 to 168 s each on 8 vCPUs (AMD EPYC).", "rev-vdW-DF2 single point of a molecule in our DFT code, with a search for lower electronic states, 3 runs (2 to 3 atoms): 18 to 21 s each on 8 vCPUs (AMD EPYC).", "RPBE single point of a molecule in our DFT code, with a search for lower electronic states, 3 runs (2 to 3 atoms): 9 to 11 s each on 8 vCPUs (AMD EPYC).", "HSE06-D3(BJ) single point of a molecule in our DFT code, with a search for lower electronic states, 3 runs (2 to 3 atoms): 17 to 20 s each on 8 vCPUs (AMD EPYC).", "ωB97M-V single point of a molecule in our DFT code, with a search for lower electronic states, 3 runs (2 to 3 atoms): 60 to 92 s each on 8 vCPUs (AMD EPYC).", "r²SCAN+rVV10 single point of a molecule in our DFT code, with a search for lower electronic states (5 atoms): 69 s on 16 vCPUs (AMD EPYC).", "rev-vdW-DF2 single point of a molecule in our DFT code, with a search for lower electronic states (5 atoms): 43 s on 16 vCPUs (AMD EPYC).", "RPBE single point of a molecule in our DFT code, with a search for lower electronic states (5 atoms): 26 s on 16 vCPUs (AMD EPYC).", "HSE06-D3(BJ) single point of a molecule in our DFT code, with a search for lower electronic states (5 atoms): 12 s on one H200.", "ωB97M-V single point of a molecule in our DFT code, with a search for lower electronic states (5 atoms): 28 s on one H100.", "r²SCAN+rVV10 single point of the bulk crystal in our DFT code, with a search for lower electronic states (4 atoms): 8 s on 16 vCPUs (AMD EPYC).", "rev-vdW-DF2 single point of the bulk crystal in our DFT code, with a search for lower electronic states (4 atoms): 5 s on 16 vCPUs (AMD EPYC).", "RPBE single point of the bulk crystal in our DFT code, with a search for lower electronic states (4 atoms): 6 s on 16 vCPUs (AMD EPYC).", "HSE06-D3(BJ) single point of the bulk crystal in our DFT code, with a search for lower electronic states (4 atoms): 15 s on one H100.", "ωB97M-V single point of the bulk crystal in our DFT code, with a search for lower electronic states (4 atoms): 19 s on one H100."]}